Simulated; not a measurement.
{"formula": "Pd2ZrAl", "space_group": "Fm-3m", "property": "vacancy", "of": {"defect": "Al vacancy", "charge": 0}, "method": {"name": "r²SCAN supercell, relaxed in a fixed cell", "program": "dft", "known_error": "In 25 pure metals the vacancy's energy was 0.3 eV from the measured one on average and up to 1.1 eV off; no alloy or metallic compound was checked, and of magnetic compounds only two oxides, whose O vacancies were 0.3 and 0.9 eV too high."}, "notes": ["It is in a supercell of 64 atoms that repeats every 11.1 Å.", "In the compound the chemical potential of Al is at most its element's, and wherever it is lower, the vacancy costs less by as much.", "The remaining notes are on the crystal's structure and ground state.", "A real form can lie above another if it is made at high pressure or temperature. DFT can also misrank two forms, as r²SCAN puts rutile above anatase, and hcp Co above bcc."], "caution": "Some of these results are doubtful; see the notes after them.", "structure": {"cell": {"a": 6.423}, "sites": [["Pd", "8c", 0.25, 0.25, 0.25], ["Zr", "4a", 0, 0, 0], ["Al", "4b", 0.5, 0.5, 0.5]], "relaxed_in": "r²SCAN", "starting_structure": "a calculated one from the Materials Project"}, "values": {"formation_energy_with_its_atom_put_in_its_element_eV": 2.54, "the_same_with_no_atom_moved_eV": 2.65, "element_as": "fcc Al (space group Fm-3m)", "change_of_net_moment_muB": 0.0}, "ground_state": {"method": "r²SCAN", "program": "dft", "energy_above_hull_meV_per_atom": 27, "magnetic_order": "none"}, "notes_on_the_results": {"notes": ["Relaxing moves the nearest atoms: 8 Pd by 0.08 Å outwards; 6 Zr by 0.09 Å inwards.", "A learned potential (PET-OMat) gave DFT its first guess. It finds the crystal itself ready to distort, which may be its own error, so it didn't look for other minima, and one may be lower.", "The remaining notes are on the crystal's structure and ground state.", "The crystal lies 27 meV per atom above another structure of this formula, one from OQMD in space group P6_3/mmc."]}, "run_times": {"this_property": ["The learned potential PET-OMat, relaxations of a supercell with a vacancy (63 atoms, 1 defect position): 31 s on 16 vCPUs (AMD EPYC).", "r²SCAN relaxation in a fixed cell, 2 runs (3×3×3 k-mesh, 4 steps): 19 s (64 atoms) and 20 s (63 atoms) on 16 vCPUs (Intel Xeon).", "r²SCAN single point, 4 runs (63 atoms): from 19 s (3×3×3 k-mesh) to 39 s (6×6×6 k-mesh) on 16 vCPUs (Intel Xeon), summing to 1.9 min.", "r²SCAN single point, 2 runs (4 atoms): 4 s (432 k-points) and 12 s (3,456 k-points) on 4 vCPUs (Intel Xeon).", "Together these used 50 vCPU-minutes.", "Its runs, timed or not, include those on the perfect crystal, but not any shared ones behind its element's energy."]}}